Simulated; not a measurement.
{"fragment": "Mo(CO)", "formula": "MoCO", "face": "tetragonal MoSi₂(112)", "about": "Part of a network of reactions for the thermal atomic layer deposition of MoSi2 on itself. The slab was cut from the crystal at rev-vdW-DF2's lattice (a = 3.215, c = 7.867 Å), and is 8.3 Å thick, with its lowest 57% of atoms held and Si outermost. In rev-vdW-DF2 it had the lowest surface energy of 19 endings of 9 low-index faces that aren't polar, each in its smallest cell, at chemical potentials midway between those of the film's equilibria with its two neighbouring solids. In rev-vdW-DF2's tests of this slab with Cl, CO and an adatom, a finer k-mesh than the energies' moved an energy of adsorption by up to 0.02 eV (1.8%), a wider cell (where the site was the same) by 0.03 eV (2.3%), and more held layers by 0.09 eV (7.4%), where the percentages are of those energies' mean size. Its outer atoms shift off their symmetric places, in patterns that lie within 0.02 eV a cell of one another. The film is taken to be this form of the crystal, though it may grow in another, or be amorphous.", "method": "Plane-wave PAW DFT. rev-vdW-DF2 made the structures and vibrations, from starts that learned potentials proposed, and r²SCAN+rVV10, optB88-vdW and RPBE are single points on those structures. optB88-vdW is close kin to rev-vdW-DF2, so their agreement shows little, and RPBE has no dispersion, so it binds large fragments too weakly. A star marks what is adsorbed. Each fragment is alone in its cell on a clean face, where a film that grows is crowded and rough. Energies are electronic, with no zero-point energy unless they say so. The slab is Mo24Si60, with its lowest 48 atoms held, in a cell of 1.24 nm² by 25 Å, with a dipole correction. Its k-mesh is 2×2 shifted for structures and 3×3 for energies, which are extrapolated from a Gaussian smearing of 0.2 eV. Each energy had a search for lower electronic states. rev-vdW-DF2's also tested for a magnet, and the other methods have spin only where it found one. Free molecules and solids were relaxed in rev-vdW-DF2 too, in cells and meshes of their own, and each method has one cutoff for them and the slab. Atoms count as bonded within 1.22 times the sum of their covalent radii plus 0.1 Å, and hollows of different stacking aren't told apart. Wavenumbers are with the slab held still, so by the reduced mass the stretch of a bond to one of its atoms is too low, by up to about half where that atom is much the lighter.", "search": "The learned potential PET-MAD relaxed 112 starts, which were made by docking it at random sites. It then tried 64 changes to the lowest. Another learned potential relaxed 144 more starts. DFT relaxed 5 of the proposed structures.", "known_errors": ["Against 9 binding energies of H, O and small molecules on Ru, Rh and Ir, derived from measurements, the mean absolute error was 0.33 eV (29% of the mean size) in rev-vdW-DF2, 0.49 (43%) in r²SCAN+rVV10, 0.33 (29%) in optB88-vdW and 0.29 (25%) in RPBE. In rev-vdW-DF2, all of them were too strong. RPBE's error is mostly that of NH₃ and two alkanes, which it binds too weakly or not at all. In rev-vdW-DF2, 7 differences between them of over 0.2 eV (0.61 on average) were 25% off, and 100% had the right sign. So rev-vdW-DF2 missed our pass mark (0.2 eV and 25%, with differences under 50% off and 85% right in sign). Trends between faces are barely tested. No measured case had a halogen, a precursor or a large ligand, or was on Mo or a compound.", "In all 26 whole reactions that were checked against tabulated enthalpies (of metal halides, carbonyls and RuO₄), all four methods put the way from the gaseous precursor to the film too far uphill, by a mean 1.6 to 1.9 eV a molecule (47% to 57% of the mean size). Their spread doesn't show this error, and how it's shared among the steps is unknown.", "A random 75 early fragments were searched again, about three times as hard and from another seed. In rev-vdW-DF2 that found a state over 0.1 eV lower (3% of a mean formation energy) in 6 of them, by at most 0.8 eV. The larger ones among them had had about 50 to 65 starts on PET-MAD, where later ones have 112."], "formation_energy_eV": {"reaction": "Mo(solid) + CH4(g) + H2O(g) → Mo(CO)* + 3 H2(g)", "rev-vdW-DF2": 1.48, "r²SCAN+rVV10": 1.63, "optB88-vdW": 1.4, "RPBE": 1.55, "range": "0.23 eV, 15% of their mean size (0.23 eV without RPBE)", "signs": "agree"}, "in_rev-vdW-DF2": {"bonded": "Mo to 2 Mo and 5 Si", "bonds_to_the_slab_Å": {"Mo1–Si(s)": [2.46, 2.46, 2.51, 2.57, 2.61], "Mo1–Mo(s)": [3.25, 3.27]}, "own_bonds_Å": {"Mo1–C2": 2.02, "C2–O3": 1.16}, "bader_charge_e": -0.02, "bader_charges_e": {"Mo1": 0.34, "C2": 0.74, "O3": -1.1}, "work_function_eV": {"clean": 4.58, "with_it": 4.75}, "d_band_centre_of_the_bonded_atoms_when_clean_eV": -0.28, "largest_move_of_a_slab_atom_Å": 0.3, "wavenumbers_cm-1": "35 57 142 164 208 388 407 436 1925", "poses_and_their_eV_above_it_on_the_structures_mesh": [["Mo to 2 Mo and 5 Si", 0.0], ["Mo to 2 Mo and 5 Si", 0.1]], "structure_Å": "Mo1 0.00 0.00 0.78; C2 -0.94 -0.90 2.34; O3 -1.50 -1.43 3.20; Si(s) 0.08 0.11 -1.78; Mo(s) 2.51 -0.66 -1.16; Mo(s) -0.70 2.54 -1.16; Si(s) -1.53 -1.52 -0.50; Si(s) 1.67 1.65 -0.36; Si(s) 0.86 -2.20 0.10; Si(s) -2.19 0.87 0.09"}, "run_times": ["a search for a fragment's poses with the learned potential PET-MAD (87 atoms): 519 s on 16 vCPUs (AMD EPYC).", "relaxations with a learned potential, and not DFT (87 atoms): 25 s on one shared H100.", "rev-vdW-DF2 relaxation of a slab, 6 runs (84 to 87 atoms): 23 to 221 s each on 16 vCPUs (AMD EPYC).", "rev-vdW-DF2 single point on a slab, with a search for lower electronic states, 3 runs (84 to 87 atoms): 16 to 295 s each on 16 vCPUs (AMD EPYC).", "r²SCAN+rVV10 single point on a slab, with a search for lower electronic states, 2 runs (84 to 87 atoms): 92 to 147 s each on 16 vCPUs (AMD EPYC).", "optB88-vdW single point on a slab, with a search for lower electronic states, 2 runs (84 to 87 atoms): 29 to 59 s each on 16 vCPUs (AMD EPYC).", "RPBE single point on a slab, with a search for lower electronic states, 2 runs (84 to 87 atoms): 28 to 41 s each on 16 vCPUs (AMD EPYC).", "rev-vdW-DF2 force constants of an adsorbate by finite differences in the DFT code (87 atoms): 482 s on 16 vCPUs (AMD EPYC)."]}